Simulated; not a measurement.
{"formula": "Ag3MnF6", "space_group": "P2_1/c", "property": "effective masses", "method": {"name": "r²SCAN+U without spin–orbit coupling or phonons, as the bare bands' conductivity masses, averaged over each edge's carriers at 300 K", "program": "The DFT code and BoltzTraP2 26.3.1"}, "notes": ["A carrier's mass is the harmonic mean over directions.", "The distance to the next band is the least at one k-point, among the states within 0.1 eV of the edge.", "A density-of-states mass is that of one band with both spins which would hold as many carriers.", "The moments are held in their order, which a real crystal may have lost at 300 K. Another order, even of nearly the same energy, can halve or double a heavy mass.", "These masses can depend strongly on the U, and with the same U two codes differed by a quarter in one of our tests. Real carriers in such a crystal may hop as small polarons, which are left out.", "Coordinates of k are in the reciprocal axes of the conventional cell.", "The remaining notes are on the crystal's structure and ground state.", "In our tests on five chlorides and bromides, the gap in r²SCAN with a U was up to 1.5 eV too narrow. We have tested no fluoride, whose gap may be several eV too narrow.", "r²SCAN+U can choose the wrong magnetic order, or give one to a crystal that really has none."], "caution": "Some of these results are doubtful; see the notes after them.", "structure": {"cell": {"a": 5.83, "b": 6.022, "c": 9.174, "beta": 120.79}, "sites": [["Ag", "2a", 0, 0, 0], ["Ag", "4e", 0.1971, 0.0793, 0.7411], ["Mn", "2d", 0.5, 0, 0.5], ["F", "4e", 0.1453, 0.1705, 0.4401], ["F", "4e", 0.3093, 0.7342, 0.4412], ["F", "4e", 0.4145, 0.0421, 0.2748]], "relaxed_in": "r²SCAN+U (U = 1.7 eV on Mn)", "starting_structure": "a calculated one from the Alexandria database"}, "values": {"electron_mass_mₑ": 4.8, "electron_masses_by_direction_mₑ": {"at 7° from c": 2.6, "along b": 4.8, "at 7° from the normal to the bc plane": 26}, "electron_density_of_states_mass_mₑ": 3.5, "effective_density_of_conduction_states_at_300_K_per_cm3": 1.7e+20, "conduction_bottom_at": "zone-boundary point k = (0.5, 0, 0)", "distance_to_the_next_conduction_band_of_its_spin_eV": 0.05, "distance_to_the_conduction_bottom_of_the_other_spin_eV": 0.23, "hole_mass_mₑ": 2.1, "hole_masses_by_direction_mₑ": {"along b": 1.4, "at 4° from a": 1.9, "at 4° from the normal to the ab plane": 4.8}, "hole_density_of_states_mass_mₑ": 1.4, "effective_density_of_valence_states_at_300_K_per_cm3": 4.3e+19, "valence_top_at": "Γ", "distance_to_the_next_valence_band_of_its_spin_eV": 0.09, "distance_to_the_valence_top_of_the_other_spin_eV": 0.51}, "ground_state": {"method": "r²SCAN+U", "program": "dft", "energy_above_hull_meV_per_atom": 8, "magnetic_order": "ferromagnetic", "kind_of_order_is_decided_in_this_method": false}, "notes_on_the_results": {"notes": ["HSE06 puts the conduction bottom at Γ, so the electrons' masses may differ from these.", "The gap of these bands, 1.14 eV, is well under HSE06's, 2.77, but HSE06 can overstate the gaps of such compounds, so either may be the nearer.", "The remaining notes are on the crystal's structure and ground state.", "The magnetic order is undecided, since the lowest states are too close to rank with confidence.", "The gap depends on the order: in r²SCAN+U and on the same k-points, another state, with opposed spins and no net moment, has a gap that is 0.23 eV wider."], "on_the_method": {"known_error": "We have no test on magnets or on bands as narrow as its electrons', whose masses depend strongly on the functional and the U, and whose real carriers often hop as small polarons."}}, "run_times": {"this_property": ["r²SCAN+U single point with band energies, 5 runs (20 atoms, 144 k-points, spin-polarised): from 29 s (bands at 63 k-points) to 74 s (bands at 210 k-points) on 16 vCPUs (AMD EPYC), summing to 5.1 min.", "BoltzTraP2, band interpolation and Boltzmann transport (20 atoms, 6 bands, 536 irreducible k-points): 5 s on 4 vCPUs (Intel Xeon).", "Together these used 82 vCPU-minutes."]}}